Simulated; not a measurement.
{"material": "amorphous SiO₂/largely crystalline HfO₂ with an oxide layer of 75% Be and 25% Li", "family": "dipole layers between amorphous silica and largely crystalline hafnia", "design": {"dopant": "Li", "codopant": "Be", "share": 75}, "added_cations_1e14_per_cm2": {"Be": 5.44, "Li": 1.81}, "method": "Learned potentials made this structure. NEP89 quenched the two films, and PET-MAD relaxed them, and then, with every mass set to 25 u, melted the middle of the stack at 5000 K, held it at 3200 K for 4.5 ps, cooled it to 1400 K in 9 ps and then to 100 K, and relaxed it. r²SCAN at 500 eV (PAW, Γ point, dipole correction) then relaxed it for up to 12 steps, towards 0.12 eV/Å. Atoms tagged 0 stayed where the potentials put them, and those tagged 2 moved as one body. The undoped stacks' and crystalline oxides' values were calculated beforehand in the DFT code, with the same PAW files. A threshold shift is the vacuum step of a blank, which is the same stack with a layer of HfO₂, less this stack's.", "check_against_measurements": "This method missed its check: for six elements, differences between mean shifts were 0.32 V off, where 0.25 was allowed and predicting no change gives 0.44. That supports a large change's direction, and not its size. The other quantities are unchecked. No measured shift was compared for Be. No measured shift was compared for Li.", "limits": "There is no silicon channel, gate metal or fixed charge, and the layer was put at the interface by hand. The potentials have no explicit long-range electrostatics. PET-MAD's energies favour large dipoles more than r²SCAN's do, so it probably exaggerates differences between layers. The slab's free faces can set its gap. The melt's height is fixed by an assumed volume for each oxide, which the added thickness mostly repeats.", "note": "This is one small glass. Its step scatters from glass to glass by 0.6 to 1.2 V, depending on the layer, so only the mean of many is a prediction. A state's shares are as the DFT code divides it among the atoms, and another division would give other shares.", "zero_of_the_shifts": "The blank only adds HfO₂ to HfO₂, which should shift nothing, yet its vacuum step lies 0.26 ± 0.05 V from that of the stack with no layer, for an unknown cause. So the zero of these shifts is unsure by about that much, and those from the blank were mostly more negative than the measured ones. This layer's mean shift is negative from the blank and positive from the stack with no layer, so the calculation doesn't show which way it moves a threshold.", "threshold_shift_of_all_cells_V": {"mean": -0.21, "standard_error": 0.079, "cells": 128, "mean_from_the_stack_with_no_layer": 0.055}, "r2SCAN": {"vacuum_step_hafnia_less_silica_eV": -0.716, "slab_gap_eV": 4.478, "highest_filled_state_shares": {"O": 0.95, "Si": 0.0, "Hf": 0.05, "Be": 0.0, "Li": 0.0}, "lowest_empty_state_shares": {"O": 0.39, "Si": 0.0, "Hf": 0.6, "Be": 0.0, "Li": 0.0}, "threshold_shift_V": -0.386, "largest_force_left_eV_per_angstrom": 0.064, "dopants": {"Be": {"effective_coordination_number": 3.33, "oxygen_bond_angstrom": 1.586, "share_of_its_oxygens_on_Si": 0.41, "share_of_its_oxygens_on_Hf": 0.76}, "Li": {"effective_coordination_number": 3.22, "oxygen_bond_angstrom": 1.955, "share_of_its_oxygens_on_Si": 0.38, "share_of_its_oxygens_on_Hf": 0.75}}, "Si_O_Si_bridges": 42, "oxygens_on_one_Si": 12, "O_O_bonds": 0}, "structure_from_the_learned_potentials": {"cell_angstrom": [10.5, 10.5, 27.0], "elements": "O Si O Si O O Si Si O Si O Si O O O O Si O O O O Si Si O O O Si O O O O O Si O O O O Si O O O O Si O O Si Si Si O O O Si O O Si O O O O O O Si Si O O O O O Si Si Si Si O O O O O Hf O Hf O Hf O O O O Hf O O O Hf O O O Hf Hf O O O O O Hf O O O Hf O O O O O Hf Hf Hf Hf Hf Hf O O Hf O O O O Hf Hf O Hf O O Hf O Hf O O O O Hf Hf Hf O O O O O O Be Be Li Li O O O O Be Be O Be Be", "tags": "110001111000001110101000011001101010100010010100000011001001111111111100121211121111221212211211111221221222122112122122212212122222111122121211111111111111111", "positions_angstrom": [[0.399, 8.008, 14.482], [9.309, 0.982, 11.289], [5.775, 4.204, 5.273], [0.482, 7.724, 5.917], [7.397, 4.171, 7.283], [2.953, 3.739, 9.686], [5.822, 0.96, 9.827], [4.863, 8.018, 13.796], [9.269, 2.383, 17.64], [7.151, 4.893, 5.836], [1.87, 5.605, 8.152], [2.647, 4.184, 8.162], [4.549, 8.046, 6.174], [10.038, 4.964, 7.148], [6.625, 2.3, 9.272], [2.668, 2.118, 11.705], [5.842, 7.131, 9.572], [0.224, 9.252, 5.372], [7.391, 7.762, 9.61], [6.677, 8.81, 7.287], [5.458, 1.362, 11.331], [1.114, 0.074, 5.825], [10.056, 5.0, 5.517], [2.691, 8.866, 8.078], [0.391, 0.531, 7.193], [3.654, 4.31, 12.302], [2.583, 3.69, 11.252], [0.072, 7.45, 7.492], [1.223, 1.496, 5.044], [10.31, 5.994, 9.706], [1.973, 7.652, 12.318], [8.544, 4.627, 5.012], [3.649, 9.428, 9.307], [0.797, 4.043, 5.036], [4.876, 3.941, 14.57], [3.434, 2.932, 5.328], [6.902, 10.25, 9.574], [5.918, 7.465, 6.806], [4.088, 4.281, 7.427], [10.306, 6.548, 5.034], [5.992, 8.817, 14.579], [8.363, 1.619, 7.378], [0.286, 5.98, 8.173], [8.638, 10.238, 12.192], [2.669, 10.062, 5.878], [1.663, 1.198, 12.604], [9.507, 0.617, 8.0], [7.537, 9.067, 8.633], [5.611, 6.534, 8.098], [2.092, 7.518, 5.865], [8.942, 9.605, 8.105], [4.738, 3.371, 6.23], [10.247, 6.403, 12.421], [9.492, 1.027, 9.645], [7.131, 2.637, 7.768], [1.788, 3.089, 7.29], [6.522, 4.162, 12.331], [5.706, 2.26, 7.001], [6.842, 6.506, 5.868], [8.532, 2.145, 12.146], [4.45, 0.338, 9.088], [0.97, 6.984, 13.434], [6.34, 5.76, 12.183], [5.719, 6.038, 10.709], [7.526, 8.364, 17.28], [1.108, 4.339, 11.376], [4.759, 8.311, 9.711], [2.645, 9.52, 10.564], [2.785, 9.028, 12.092], [10.328, 5.283, 11.153], [1.808, 2.898, 5.652], [3.081, 8.616, 6.512], [10.07, 8.082, 16.982], [2.01, 8.964, 21.984], [3.677, 5.338, 16.26], [5.51, 8.961, 21.98], [5.206, 7.686, 17.477], [0.236, 6.304, 17.719], [6.915, 2.888, 16.757], [3.761, 2.564, 21.546], [3.644, 7.491, 14.694], [2.888, 1.161, 15.594], [1.639, 5.628, 13.994], [3.988, 1.383, 14.035], [3.763, 4.034, 20.155], [7.262, 4.032, 20.164], [5.188, 3.898, 16.539], [2.019, 6.52, 21.928], [7.445, 0.212, 15.955], [0.26, 4.036, 20.167], [7.259, 2.559, 21.55], [4.001, 2.329, 16.792], [5.803, 0.165, 18.193], [9.009, 6.52, 21.935], [3.539, 6.576, 17.844], [8.65, 4.027, 15.858], [1.197, 2.209, 16.426], [8.621, 4.478, 13.898], [1.939, 5.375, 18.367], [2.014, 3.712, 21.976], [7.264, 1.307, 19.964], [7.548, 1.296, 17.727], [3.768, 6.562, 19.969], [0.252, 1.31, 19.969], [10.257, 5.057, 16.259], [5.513, 5.151, 20.452], [0.258, 9.282, 20.17], [7.263, 6.56, 19.973], [6.599, 1.946, 13.942], [3.759, 9.282, 20.163], [9.008, 3.711, 21.984], [5.048, 2.58, 12.889], [3.577, 5.493, 14.236], [3.761, 7.813, 21.556], [0.322, 1.032, 17.777], [0.26, 7.815, 21.563], [9.01, 5.152, 20.459], [3.742, 10.009, 16.442], [5.511, 1.268, 21.916], [7.26, 7.812, 21.56], [3.759, 1.307, 19.964], [1.065, 10.115, 16.199], [7.262, 9.279, 20.165], [5.512, 6.518, 21.929], [8.097, 0.882, 13.997], [0.258, 2.564, 21.554], [5.412, 5.194, 18.295], [5.511, 10.396, 20.446], [0.262, 6.562, 19.978], [9.008, 8.963, 21.988], [2.009, 10.399, 20.452], [5.508, 3.71, 21.976], [5.782, 9.389, 16.559], [4.348, 8.822, 12.487], [9.107, 10.33, 18.212], [8.892, 5.684, 18.355], [2.008, 1.272, 21.92], [9.008, 10.399, 20.453], [7.034, 6.491, 17.816], [2.013, 5.152, 20.454], [2.134, 7.886, 17.432], [9.006, 1.269, 21.927], [0.353, 1.058, 11.733], [9.363, 2.113, 14.937], [5.245, 6.448, 13.237], [8.926, 4.62, 11.443], [0.47, 8.7, 15.833], [0.388, 2.217, 15.101], [8.128, 8.401, 11.846], [3.979, 0.999, 18.168], [1.413, 1.897, 14.035], [7.082, 5.346, 16.196], [7.64, 6.661, 12.5], [2.164, 10.21, 12.993], [8.911, 8.934, 17.474], [8.142, 3.658, 12.44], [2.05, 0.096, 18.382], [8.797, 5.698, 12.92], [2.313, 9.471, 17.205]]}, "structure_after_r2SCAN": {"cell_angstrom": [10.5, 10.5, 27.0], "elements": "O Si O Si O O Si Si O Si O Si O O O O Si O O O O Si Si O O O Si O O O O O Si O O O O Si O O O O Si O O Si Si Si O O O Si O O Si O O O O O O Si Si O O O O O Si Si Si Si O O O O O Hf O Hf O Hf O O O O Hf O O O Hf O O O Hf Hf O O O O O Hf O O O Hf O O O O O Hf Hf Hf Hf Hf Hf O O Hf O O O O Hf Hf O Hf O O Hf O Hf O O O O Hf Hf Hf O O O O O O Be Be Li Li O O O O Be Be O Be Be", "tags": "110001111000001110101000011001101010100010010100000011001001111111111100121211121111221212211211111221221222122112122122212212122222111122121211111111111111111", "positions_angstrom": [[0.358, 7.873, 14.34], [9.298, 0.835, 11.252], [5.775, 4.204, 5.273], [0.482, 7.724, 5.917], [7.397, 4.171, 7.283], [2.978, 3.692, 9.655], [5.812, 0.942, 9.774], [4.853, 7.842, 13.701], [9.27, 2.12, 17.55], [7.151, 4.893, 5.836], [1.87, 5.605, 8.152], [2.647, 4.184, 8.162], [4.549, 8.046, 6.174], [10.038, 4.964, 7.148], [6.615, 2.301, 9.267], [2.591, 1.961, 11.564], [5.848, 7.123, 9.57], [0.224, 9.252, 5.372], [7.396, 7.76, 9.611], [6.677, 8.81, 7.287], [5.429, 1.261, 11.28], [1.114, 0.074, 5.825], [10.056, 5.0, 5.517], [2.691, 8.866, 8.078], [0.391, 0.531, 7.193], [3.618, 4.142, 12.265], [2.553, 3.55, 11.201], [0.072, 7.45, 7.492], [1.223, 1.496, 5.044], [10.277, 5.944, 9.686], [1.927, 7.559, 12.183], [8.544, 4.627, 5.012], [3.661, 9.425, 9.29], [0.797, 4.043, 5.036], [4.926, 3.8, 14.48], [3.434, 2.932, 5.328], [6.906, 10.255, 9.54], [5.918, 7.465, 6.806], [4.088, 4.281, 7.427], [10.306, 6.548, 5.034], [6.008, 8.626, 14.456], [8.363, 1.619, 7.378], [0.286, 5.98, 8.173], [8.592, 10.07, 12.094], [2.669, 10.062, 5.878], [1.657, 1.053, 12.542], [9.507, 0.617, 8.0], [7.537, 9.067, 8.633], [5.611, 6.534, 8.098], [2.092, 7.518, 5.865], [8.942, 9.605, 8.105], [4.738, 3.371, 6.23], [10.228, 6.249, 12.346], [9.514, 1.018, 9.622], [7.131, 2.637, 7.768], [1.788, 3.089, 7.29], [6.522, 4.024, 12.231], [5.706, 2.26, 7.001], [6.842, 6.506, 5.868], [8.54, 1.996, 12.099], [4.454, 0.326, 9.011], [0.966, 6.852, 13.313], [6.35, 5.623, 12.118], [5.728, 5.99, 10.664], [7.536, 8.102, 17.148], [1.076, 4.198, 11.286], [4.772, 8.309, 9.697], [2.66, 9.516, 10.546], [2.778, 8.924, 12.04], [10.298, 5.141, 11.085], [1.808, 2.898, 5.652], [3.081, 8.616, 6.512], [10.078, 7.818, 16.848], [2.027, 8.653, 21.845], [3.668, 5.106, 16.16], [5.527, 8.651, 21.841], [5.22, 7.414, 17.34], [0.24, 6.026, 17.586], [6.916, 2.641, 16.664], [3.778, 2.254, 21.407], [3.628, 7.328, 14.597], [2.879, 0.935, 15.481], [1.649, 5.515, 13.877], [3.978, 1.261, 13.938], [3.78, 3.723, 20.016], [7.279, 3.722, 20.025], [5.186, 3.653, 16.442], [2.036, 6.21, 21.789], [7.462, -0.031, 15.845], [0.277, 3.726, 20.028], [7.276, 2.249, 21.411], [4.012, 2.079, 16.678], [5.808, -0.112, 18.066], [9.026, 6.209, 21.796], [3.533, 6.341, 17.731], [8.647, 3.793, 15.775], [1.215, 1.976, 16.343], [8.621, 4.286, 13.816], [1.948, 5.114, 18.23], [2.031, 3.402, 21.837], [7.281, 0.997, 19.825], [7.554, 1.044, 17.622], [3.785, 6.251, 19.831], [0.269, 1.0, 19.83], [10.298, 4.78, 16.12], [5.53, 4.84, 20.313], [0.275, 8.972, 20.031], [7.28, 6.25, 19.834], [6.625, 1.791, 13.882], [3.776, 8.971, 20.024], [9.025, 3.401, 21.845], [5.075, 2.456, 12.851], [3.576, 5.324, 14.168], [3.778, 7.502, 21.418], [0.331, 0.774, 17.661], [0.277, 7.505, 21.424], [9.027, 4.842, 20.321], [3.748, 9.769, 16.302], [5.528, 0.958, 21.777], [7.277, 7.502, 21.421], [3.776, 0.996, 19.825], [1.06, 9.887, 16.065], [7.279, 8.969, 20.026], [5.528, 6.207, 21.79], [8.09, 0.677, 13.929], [0.276, 2.254, 21.415], [5.429, 4.922, 18.166], [5.528, 10.085, 20.308], [0.279, 6.252, 19.839], [9.025, 8.653, 21.849], [2.026, 10.089, 20.314], [5.524, 3.399, 21.838], [5.79, 9.126, 16.45], [4.335, 8.656, 12.403], [9.119, 10.053, 18.07], [8.904, 5.377, 18.204], [2.025, 0.962, 21.782], [9.025, 10.089, 20.314], [7.04, 6.232, 17.692], [2.03, 4.842, 20.315], [2.151, 7.652, 17.292], [9.023, 0.958, 21.788], [0.33, 0.791, 11.725], [9.377, 1.898, 14.865], [5.24, 6.279, 13.165], [8.905, 4.465, 11.352], [0.448, 8.492, 15.716], [0.4, 2.056, 15.029], [8.215, 8.203, 11.761], [3.983, 0.699, 18.029], [1.418, 1.812, 13.938], [7.089, 5.111, 16.075], [7.653, 6.503, 12.462], [2.199, 10.086, 12.999], [8.916, 8.678, 17.316], [8.145, 3.5, 12.375], [2.066, -0.186, 18.246], [8.793, 5.524, 12.877], [2.32, 9.231, 17.052]]}, "run_times": ["melt and quench of 2 cells with the learned potential PET-MAD, 64 runs (159 atoms): 2,230 to 5,603 s each on 4 vCPUs (AMD EPYC, Intel Xeon).", "r²SCAN relaxation, 128 runs (159 atoms): 107 to 1,411 s each on 16 vCPUs (AMD EPYC, Intel Xeon).", "HSE06 single point, 4 runs (159 atoms): 487 to 757 s each on 16 vCPUs (AMD EPYC, Intel Xeon)."]}